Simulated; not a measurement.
{"formula": "Br", "space_group": "Cmce", "property": "Bader charges", "method": {"name": "r²SCAN+rVV10, with Bader's analysis of the density", "program": "our DFT code", "known_error": "In our tests on over 100 crystals, our DFT code's and VASP's mean charges of an element differed by 0.01 e in the median, and by about 0.3 e at most, in perchlorates, where our DFT code's match a calculation with all the electrons."}, "notes": ["A Bader charge is not an oxidation state: in a salt it's usually smaller, and in an alloy it also counts how the atoms share the space.", "Our own script averages the atoms' charges, and gives any maximum of the density on a bond between two like atoms of a non-metal or metalloid to those atoms."], "caution": "The crystal's structure or ground state is in some doubt; see the notes after the results.", "structure": {"cell": {"a": 6.752, "b": 4.168, "c": 8.669}, "sites": [["Br", "8f", 0, 0.1454, 0.1167]], "relaxed_in": "r²SCAN+rVV10", "starting_structure": "a measured one from the Crystallography Open Database"}, "values": {"mean_charges_e": {"Br": 0.0}, "mean_basin_volumes_Å3": {"Br": 30.5}}, "ground_state": {"method": "r²SCAN+rVV10", "program": "our DFT code", "energy_above_hull_meV_per_atom": 0, "magnetic_order": "none"}, "notes_on_the_results": {"notes": ["The remaining notes are on the crystal's structure and ground state.", "Its volume ends 5% smaller and its cell's b ends 7% shorter than in the measured structure from which it began. The calculation leaves out thermal and zero-point expansion.", "Learned potentials relaxed some other structures of this formula and put them higher, and DFT didn't calculate them, so one may still be lower.", "In our tests on crystals of molecules, so narrow a gap in r²SCAN+rVV10 was typically 25 to 40% narrower than HSE06's, which may itself be too narrow."]}, "run_times": {"this_property": ["Our DFT code, r²SCAN+rVV10 single point with Bader charges (4 atoms, 288 k-points): 6 s on 4 vCPUs (AMD EPYC)."]}}